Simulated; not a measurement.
{"formula": "CeZnSbO", "space_group": "P4/nmm", "property": "lattice thermal conductivity", "of": {"temperature_K": 600}, "method": {"name": "the phonons' Boltzmann equation with three-phonon, four-phonon and isotope scattering but none by electrons or spins, and wave-like tunnelling between branches, on forces from r²SCAN", "program": "The DFT code, phono3py 4.13 and FourPhonon 1.3, with our own scripts for the force constants", "known_error": "In our tests near 300 K, some in PBEsol, crystals that were too anharmonic for this method or had imaginary modes came out at 0.3 to 4 times the measured value."}, "notes": ["The crystal is taken as perfectly ordered, and any mixing of its elements on one kind of site, as in a solid solution, would usually lower the conductivity, and greatly if their masses differ widely.", "The supercells' electrons are smeared by 0.2 eV, which weakens any anomaly that comes from the Fermi surface.", "Wavevectors q are in the reciprocal axes of the conventional cell.", "The values leave out spin–orbit coupling.", "The remaining notes are on the crystal's structure and ground state.", "r²SCAN leaves the 4f electron of trivalent Ce at the Fermi level, which can make an insulator a metal. A partly filled 4f shell has several states in r²SCAN, and a calculation can end in one that is up to 0.1 eV per atom above the lowest.", "r²SCAN can give a metal moments that are too large, or that the real one lacks, and can choose the wrong order."], "caution": "Some of these results are doubtful; see the notes after them.", "values": {"conductivity_W_per_m_K": null}, "structure": {"origin_choice": 2, "cell": {"a": 4.191, "c": 9.551}, "sites": [["Ce", "2c", 0.25, 0.25, 0.3809], ["Zn", "2a", 0.75, 0.25, 0], ["Sb", "2c", 0.25, 0.25, 0.8199], ["O", "2b", 0.75, 0.25, 0.5]], "relaxed_in": "r²SCAN", "starting_structure": "a calculated one from the Materials Project"}, "ground_state": {"method": "r²SCAN", "program": "dft", "energy_above_hull_meV_per_atom": 0, "magnetic_order": "ferromagnetic", "kind_of_order_is_decided_in_this_method": false}, "notes_on_the_results": {"notes": ["The conductivity isn't settled, since at 600 K the calculated widths of its phonons are on average 9.1% of their frequencies, and we trust this perturbation theory only up to 8%. The fitted force constants give no imaginary phonon.", "The solution itself came to 1.20 W/(m K), as a mean over directions. That and the figures below may be far off, and count as no values. In our tests, crystals that were too anharmonic mostly came out at 0.4 to 0.9 times their measured conductivities, but CuI at 4 times. The force constants were fitted to the forces in 48 randomly displaced supercells, without the long-range forces of Born charges, which need a gap.", "By direction, the solution came to 1.53 W/(m K) in the plane of a and b, and 0.55 along c.", "The forces are those of the ferromagnetic state that was calculated, at 0 K. Its spins then have less symmetry than the crystal, so the fit averages the force constants over their domains, and misses the harmonic forces by 3.6%. Heat that the spins carry is left out, and so is their scattering of phonons. That scattering would lower the lattice's part, above all where the spins are disordered. In r²SCAN the crystal has no gap, or one of under 0.1 eV. Heat that electrons carry, which is most of a good metal's, is left out, and so is their scattering of phonons. In our test, InAs, InSb and black phosphorus, whose calculated gaps are under 0.1 eV, came within 13% of their measured conductivities. Cu, TiC and θ-TaN came within 15% of the lattice's part in published calculations that have that scattering, but W was 4 times as high. Al was about 2 to 3.5 times as high as published even without it. TiN, HfN, TaC and NbC, which were checked for their high values, were 4 to 9 times as high as published lattice parts.", "The heat capacity is 1.94 MJ/(m³ K). In displacements as large as classical thermal motion's, the cubic forces are 27% of the harmonic ones. The strongest bonds set that figure, which says little of a loosely held atom. Over all the modes, most of which carry little heat, the phonons' widths are on average 9.1% of their frequencies. Four-phonon collisions make 21% of the scattering of those that carry the heat.", "Half of the heat is carried by phonons below 49 cm⁻¹, and nine tenths below 289, in a spectrum that reaches 447. Half is carried by free paths of over 4.9 nm, in modes that hold 2.5% of the heat capacity. Half is carried by phonons that are faster than 2.1 km/s, and half by those that live longer than 2.7 ps. These medians follow whichever modes still carry the heat, so more scattering can raise them. Those figures are of the mean over directions. In the worst one, half of the heat is carried by modes that hold 0.15% of the heat capacity, and the carriers' velocities have a median component that way of 1.4 km/s, and their lifetimes a median of 8.7 ps. In the best, those are 2.1%, 1.8 km/s and 2.3 ps.", "By frequency, in steps of 50 cm⁻¹ from zero, the shares of the heat are 51, 27, 3, 2, 2, 7 and 5%, with 4% above 350. By branch, counted from the lowest at each wavevector, the first 6 carry 13, 20, 23, 5, 6 and 4%, and the other 18 together 29%.", "These are the 8 modes with the largest shares of the heat on this mesh of 1,183 wavevectors, each with its number of equivalent wavevectors, its frequency, speed and lifetime, and their joint share: branch 3 at q = (1/13, 0, 0), ×4, 27 cm⁻¹, 4.2 km/s, 18 ps, 5.5%; branch 3 at q = (1/13, 0, 1/7), ×8, 29 cm⁻¹, 3.9 km/s, 8.6 ps, 3.5%; branch 3 at q = (0, 0, 1/7), ×2, 17 cm⁻¹, 3.3 km/s, 42 ps, 2.9%; branch 2 at q = (1/13, 0, 1/7), ×8, 16 cm⁻¹, 2.1 km/s, 20 ps, 2.3%; branch 2 at q = (1/13, 1/13, 0), ×4, 24 cm⁻¹, 2.5 km/s, 22 ps, 1.9%; branch 2 at q = (1/13, 1/13, 1/7), ×8, 25 cm⁻¹, 2.5 km/s, 13 ps, 1.9%; branch 2 at q = (1/13, 0, 0), ×4, 14 cm⁻¹, 2.1 km/s, 22 ps, 1.6%; branch 3 at q = (1/13, 1/13, 1/7), ×8, 36 cm⁻¹, 3.4 km/s, 5.1 ps, 1.4%. The modes nearest Γ also stand for the longer waves that the mesh misses, so their shares, and those of the lowest frequencies, depend on the mesh. The four-phonon rates are sampled at random, so the lifetime and share of a mode that is scattered mostly that way can be far off.", "It would be 25% higher without four-phonon scattering, the same with one isotope of each element, and 2% lower by relaxation times, which treat every collision as resisting the flow. Tunnelling between modes gives 16% of it, or 0.19 W/(m K), which is left out of the shares of the heat above. Our own correction for the longest sound waves, which phono3py's mesh samples poorly, gives 8% of the conductivity. In grains of 100 nm, whose walls scatter every phonon, it is 1.07 W/(m K), or 89% as much. That includes 0.19 W/(m K) of tunnelling, which was calculated again with the walls' scattering added to the modes' widths. Of the heat in those grains, tunnelling aside, half is carried below 54 cm⁻¹ and nine tenths below 299, and the lowest three branches carry 50%. With tunnelling, the conductivity within such a grain is 1.38 W/(m K) along a, 1.38 along b and 0.44 along c. Tunnelling isn't calculated again for the mean values without four-phonon scattering and with one isotope of each element, but is held at 0.19 W/(m K).", "By the fitted force constants, the lowest optical mode at Γ is 49 cm⁻¹, moving the atoms mostly perpendicular to c, with 53% of its kinetic energy on Ce, 25% on Zn and 21% on Sb; and the lowest mode of the waves that double the cell, at Z, is 15 cm⁻¹, moving the atoms mostly perpendicular to c, with 73% of its kinetic energy on Ce and 18% on Sb. Under 40 cm⁻¹ the fit can be off by tens of cm⁻¹, and can hide a weak instability. A mode can be low because its atoms are heavy, so these shares needn't show which atom is held most loosely.", "At 600 K its phonons are strongly damped. Heat then also shifts their frequencies, which is left out, and can change the value by a third or more.", "Its stability wasn't tested further by a spectrum from frozen waves.", "The remaining notes are on the crystal's structure and ground state.", "The magnetic order is undecided, since the lowest states are too close to rank with confidence.", "A distortion to a lower symmetry strains the crystal by up to 0.4% and shifts atoms by up to 0.03 Å, which is averaged out in the structure that is given.", "The ground state's bands, in r²SCAN, touch or overlap only slightly, and that functional can close a real gap."]}, "run_times": {"this_property": ["Drawing of randomly displaced supercells: 2 s on 4 vCPUs (AMD EPYC).", "r²SCAN single point, 51 runs (spin-polarised): from 3.0 min (48 atoms, 18 k-points) to 27 min (80 atoms, 18 k-points) on 16 vCPUs (AMD EPYC), summing to 8.8 h.", "r²SCAN single point (80 atoms, 32 k-points, spin-polarised): 13 min on 32 vCPUs (AMD EPYC).", "phono3py and FourPhonon, phonon Boltzmann transport with three-phonon scattering and randomly sampled four-phonon processes, after a fit of force constants to given forces (8 atoms, 1,183 three-phonon q-points): 2.5 min on 16 vCPUs (AMD EPYC).", "Together these used 148 vCPU-hours."]}}